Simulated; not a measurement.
{"formula": "Sc2HfIr5B2", "space_group": "P4/mbm", "property": "electric field gradients and quadrupole couplings", "method": {"name": "r²SCAN", "program": "dft", "known_error": "These runs use's own PAW data, which differ from the ground state's."}, "notes": ["The gradients are for atoms at rest. Vzz is the tensor's principal value of largest size. A coupling is the size of eQVzz/h, for the isotope's tabulated quadrupole moment Q (Stone, IAEA, INDC(NDS)-0833, 2021). A site's number counts its element's sites in the structure's order.", "Spin–orbit coupling is left out, which can move the gradients at and beside Hf and Ir. In our tests it moved some heavy elements' by next to nothing, and Bi's in Bi₂Se₃ by over half."], "caution": "Some of these results are doubtful; see the notes after them.", "values": {"sites": {"Sc": {"Vzz_1e21_V_per_m2": 0.31, "asymmetry": 0.96, "isotope": "45Sc", "quadrupole_coupling_size_MHz": 1.63, "highest_NQR_line_MHz": 0.315}, "Hf": {"Vzz_1e21_V_per_m2": -3.37, "asymmetry": 0.0, "isotope": "177Hf", "quadrupole_coupling_size_MHz": 275, "highest_NQR_line_MHz": 58.8}, "Ir1": {"Vzz_1e21_V_per_m2": 18.9, "asymmetry": 0.68, "Vzz_axis": "along c", "isotope": "191Ir", "quadrupole_coupling_size_MHz": 374, "highest_NQR_line_MHz": 200}, "Ir2": {"Vzz_1e21_V_per_m2": 16.1, "asymmetry": 0.43, "Vzz_axis": "along c", "isotope": "191Ir", "quadrupole_coupling_size_MHz": 317, "highest_NQR_line_MHz": 163}, "B": {"Vzz_1e21_V_per_m2": -0.3, "asymmetry": 0.34, "isotope": "11B", "quadrupole_coupling_size_MHz": 0.292, "highest_NQR_line_MHz": 0.149}}}, "structure": {"cell": {"a": 9.46, "c": 3.174}, "sites": [["Sc", "4g", 0.1756, 0.6756, 0], ["Hf", "2a", 0, 0, 0], ["Ir", "2c", 0, 0.5, 0.5], ["Ir", "8j", 0.0715, 0.2228, 0.5], ["B", "4g", 0.3803, 0.8803, 0]], "relaxed_in": "r²SCAN", "starting_structure": "a calculated one from the Alexandria database"}, "ground_state": {"method": "r²SCAN", "program": "dft", "energy_above_hull_meV_per_atom": 14, "magnetic_order": "none"}, "notes_on_the_results": {"notes": ["By Löwdin's projections in the DFT code, Ir1's d orbitals hold 7.89 electrons, and dxy + dx²−y² − (dxz + dyz)/2 − dz² is −0.01, with z along the axis of Vzz; Ir2's d orbitals hold 7.95 electrons, and dxy + dx²−y² − (dxz + dyz)/2 − dz² is +0.01, with z along the axis of Vzz. These counts move charge from anions to cations, so they compare only between sites with like neighbours, and to about 0.03 electron. A positive imbalance makes Vzz more positive, but uneven p orbitals, which aren't counted, often outweigh it.", "The gradient at Ir1 and Ir2 is less sure than the known error says.", "At Sc, Hf and B, a coarser mesh of k-points may change the gradient by up to a quarter, or by 0.04 × 10²¹ V/m² where it is small.", "Where the asymmetry is near 1, Vzz's sign and axis say little."]}, "run_times": {"this_property": ["r²SCAN single point with electric field gradients (20 atoms, 640 k-points): 2.0 min on 4 vCPUs (Intel Xeon).", "r²SCAN single point with electric field gradients on a coarser k-mesh as a check (20 atoms, 324 k-points): 47 s on 4 vCPUs (Intel Xeon).", "r²SCAN single point (20 atoms, 324 k-points): 15 s on 16 vCPUs (AMD EPYC).", "Together these used 15 vCPU-minutes."]}}